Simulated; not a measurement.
{"step": "SiCl4* → SiCl3* + Cl*", "covered_by": "Mo*, 24 in the cell, or 19.4 a nm²", "face": "tetragonal MoSi₂(112)", "about": "Part of a network of reactions for the thermal atomic layer deposition of MoSi2 on itself. The slab was cut from the crystal at rev-vdW-DF2's lattice (a = 3.215, c = 7.867 Å), and is 8.3 Å thick, with its lowest 57% of atoms held and Si outermost. In rev-vdW-DF2 it had the lowest surface energy of 19 endings of 9 low-index faces that aren't polar, each in its smallest cell, at chemical potentials midway between those of the film's equilibria with its two neighbouring solids. In rev-vdW-DF2's tests of this slab with Cl, CO and an adatom, a finer k-mesh than the energies' moved an energy of adsorption by up to 0.02 eV (1.8%), a wider cell (where the site was the same) by 0.03 eV (2.3%), and more held layers by 0.09 eV (7.4%), where the percentages are of those energies' mean size. Its outer atoms shift off their symmetric places, in patterns that lie within 0.02 eV a cell of one another. The film is taken to be this form of the crystal, though it may grow in another, or be amorphous.", "method": "Plane-wave PAW DFT in our DFT code. rev-vdW-DF2 made the structures and vibrations, from starts that learned potentials proposed, and r²SCAN+rVV10, optB88-vdW and RPBE are single points on those structures. optB88-vdW is close kin to rev-vdW-DF2, so their agreement shows little. RPBE has no dispersion, so it binds large fragments too weakly, to the slab and to each other. A star marks what is adsorbed. Energies are electronic, with no zero-point energy unless they say so. PET-MAD ran with D3 dispersion. The slab is Mo24Si60, with its lowest 48 atoms held, in a cell of 1.24 nm² by 30 Å, with a dipole correction. Its k-mesh is 2×2 shifted for structures and 3×3 for energies, which are extrapolated from a Gaussian smearing of 0.2 eV. Each energy had a search for lower electronic states. rev-vdW-DF2's also tested for a magnet, and the other methods have spin only where it found one. In a bond or a structure the slab's atoms are marked (s) and the layer's (l), and z is from the slab's highest atom under the layer alone. Atoms count as bonded within 1.22 times the sum of their covalent radii plus 0.1 Å, and hollows of different stacking aren't told apart. Wavenumbers are with the slab held still, so by the reduced mass the stretch of a bond to one of its atoms is too low, by up to about half where that atom is much the lighter. The layer is held still too, so the stretch of a heavy atom's bond to one of its light atoms can be several times too low. The layer serves as the surface. Its atoms stay near their places in the lowest arrangement found in which all touch the slab, and none of the slab's moves by over about 1.8 Å. Each energy is taken against that layer alone. Whatever the equation names is added to the whole layer. Whether such a layer would form, or last at a process's temperature, isn't tested here. Each reactant and product is at its lowest found, in a cell of its own with the whole layer. But SiCl4* was sought by landing the free molecule, so a lower form may lie behind a barrier. A path may pass through such a form, and the values still count from the given one.", "the_layer_alone_in_rev-vdW-DF2": {"copies_by_their_bonds": {"Mo to 1 Si": 9, "Mo to 2 Mo and 5 Si": 6, "Mo to 1 Mo and 2 Si": 3, "Mo to 1 Mo and 3 Si": 3, "Mo to 2 Si": 3}, "contacts_of_bonding_length_between_copies": {"Mo–Mo": 73}}, "search": "The learned potential PET-MAD began 18 scans and 40 guesses with the bonds half made, and refined the lowest. DFT tried 4 of its lowest paths, and a lower one may exist. Moves between sites are taken to be faster than the step.", "known_errors": ["Against 15 barriers of small molecules on Ru, Rh, Ir and NiAl, derived from measurements (three are those of functionals that match molecular beams, one of them RPBE), the mean absolute error was 0.41 eV (46% of the mean size) in rev-vdW-DF2, 0.50 (55%) in r²SCAN+rVV10, 0.35 (39%) in optB88-vdW and 0.16 (18%) in RPBE. On average rev-vdW-DF2 put the 7 from the gas 0.56 eV (77%) too low, the 5 splittings on the surface 0.29 eV (31%) too low and the 3 recombinations 0.28 eV (22%) too high. In rev-vdW-DF2, 29 differences between them of over 0.2 eV (0.87 on average) were 58% off, and 86% had the right sign. So rev-vdW-DF2 missed our pass mark (0.2 eV and 25%, with differences under 50% off and 85% right in sign). RPBE met it. Trends between faces are barely tested. No measured case had a halogen, a precursor or a large ligand, or was on Mo or a silicide.", "That check is of clean faces. Among spectators only two values were checked, water's binding among O on Ru and CO's barrier to burning among O on Rh (with 0.44 of a layer, against the measured 0.5), and the mean absolute error was 0.18 eV (20% of the mean size) in rev-vdW-DF2, 0.33 (37%) in r²SCAN+rVV10, 0.18 (21%) in optB88-vdW and 0.27 (30%) in RPBE. These are too few for a pass.", "A lower arrangement may exist. A fragment that is no step's reactant has seldom had such a start.", "Of 161 random states and tops on covered faces, a search twice as long from another seed found one lower by over 0.1 eV for 29 (18%), by 1.12 eV at most, and only a higher one for 25. It found one for 1 of the 2 that had none.", "In 14 random cases with no spin in the narrower cells, VASP's r²SCAN+rVV10 gave the saddles' heights over their two ends within 0.008 eV of this program's on average (1.0% of their mean size), and 0.04 eV at worst."], "outcome": "On the lowest proposed path DFT found no saddle, and its start relaxed straight to the products. The top is no stationary point: DFT relaxed it with its reacting coordinates held where PET-MAD's path was highest, and with springs on any other bond within the adsorbate that was about to part. Its distances from the slab were held too, as a first relaxation slid away from that point or was otherwise unsound.", "in_rev-vdW-DF2": {"apart": {"SiCl4*": "Cl to 1 Mo (×2)", "Cl*": "Cl to 2 Mo"}, "along_the_path": {"top": {"eV_against_the_top_on_the_structures_mesh": 0.0, "parting_Si2–Cl5_Å": 2.14, "bonded": "Cl to 1 Mo (×2)"}, "after": {"eV_against_the_top_on_the_structures_mesh": -3.28, "parting_Si2–Cl5_Å": 3.69, "bonded": "Cl to 1 Mo (×3); Si to 1 Mo"}}, "at_the_top": {"bonds_to_the_slab_Å": {"Cl1–Mo(l)": [2.52], "Cl5–Mo(l)": [2.54]}, "own_bonds_Å": {"Cl1–Si2": 2.22, "Si2–Cl3": 2.06, "Si2–Cl4": 2.1, "Si2–Cl5": 2.14}, "bader_charge_e": -0.42, "bader_charges_e": {"Cl1": -0.68, "Si2": 2.42, "Cl3": -0.7, "Cl4": -0.74, "Cl5": -0.72}, "work_function_eV": {"the_layer_alone": 4.26, "with_it": 4.14}, "wavenumbers_cm-1": "119i 16i 24 41 46 53 79 100 129 146 172 184 413 464 520", "structure_Å": "Cl1 0.00 0.00 5.01; Si2 -0.14 2.07 5.79; Cl3 0.00 1.84 7.84; Cl4 -1.96 3.04 5.40; Cl5 1.46 3.39 5.30; Mo(l) -0.99 -0.33 2.71; Mo(l) 1.52 3.65 2.77"}}, "notes": ["SiCl4* is bound differently on the clean face (no bond to the slab), so the two faces' values are of unlike states.", "SiCl4* is taken as it lands from the gas, with no full bond from its Si to the slab. A form with one may be much lower, and may be the one in which it lands on another face."], "doubts": ["Some of these results are doubtful; see the notes after them."], "notes_on_the_results": {"doubts": ["In rev-vdW-DF2 4 of 5 starts of SiCl4* didn't stay as they were. The lowest of those became 4 Cl* + Si*, 7.04 eV below the given state, which may be short-lived.", "On PET-MAD 36 of 112 starts of SiCl4* broke up, so it may split as it lands. Its state is only the lowest that stayed whole.", "Cl* moves distant atoms of the slab or the layer by up to 0.88 Å, so its energy may include a change of the face itself."]}, "run_times": ["a search for a fragment's layers with the learned potential PET-MAD (112 atoms): 2,851 s on 16 vCPUs (AMD EPYC).", "anneals by molecular dynamics, and relaxations with a learned potential, and not DFT (108 atoms): 99 s on one shared H100.", "relaxations with a learned potential, and not DFT (108 atoms): 1 s on one shared H100.", "rev-vdW-DF2 relaxation of a slab in our DFT code, 4 runs (108 atoms): 120 to 332 s each on 16 vCPUs (AMD EPYC).", "rev-vdW-DF2 single point on a slab in our DFT code, with a search for lower electronic states, 4 runs (108 to 113 atoms): 24 to 703 s each on 16 vCPUs (AMD EPYC, Intel Xeon).", "a search for a fragment's poses with the learned potential PET-MAD (113 atoms): 2,185 s on 16 vCPUs (Intel Xeon).", "a search for a step's saddles with the learned potential PET-MAD (113 atoms): 3,248 s on 16 vCPUs (AMD EPYC).", "rev-vdW-DF2 search for a saddle and its ends in our DFT code, with the learned potential PET-MAD choosing the steps, 2 runs (113 atoms): 5,065 to 7,024 s each on 16 vCPUs (AMD EPYC, Intel Xeon).", "r²SCAN+rVV10 single point on a slab in our DFT code, with a search for lower electronic states, 2 runs (108 to 113 atoms): 282 to 549 s each on 16 vCPUs (AMD EPYC, Intel Xeon).", "optB88-vdW single point on a slab in our DFT code, with a search for lower electronic states, 2 runs (108 to 113 atoms): 53 to 146 s each on 16 vCPUs (AMD EPYC, Intel Xeon).", "RPBE single point on a slab in our DFT code, with a search for lower electronic states, 2 runs (108 to 113 atoms): 80 to 173 s each on 16 vCPUs (AMD EPYC, Intel Xeon).", "rev-vdW-DF2 relaxation of a held top in our DFT code, with the learned potential PET-MAD choosing the steps, 2 runs (113 atoms): 206 to 983 s each on 16 vCPUs (AMD EPYC, Intel Xeon).", "rev-vdW-DF2 force constants of an adsorbate by finite differences in our DFT code (113 atoms): 790 s on 16 vCPUs (Intel Xeon)."]}